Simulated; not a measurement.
{"formula": "MnAs", "space_group": "P6_3/mmc", "property": "relaxed structure and ground state", "method": {"name": "r²SCANh", "program": "dft", "in_general": "The crystal is relaxed with density functional theory in a plane-wave PAW code, using r²SCANh, a hybrid of r²SCAN with a tenth of exact exchange, with spin. DFT starts from a learned potential's guess (PET-MAD or PET-OMat) where that lies near the starting structure, and from the starting structure too where the guess goes far. A few collinear magnetic orders are tried wherever a moment survives, and the relaxation keeps the starting symmetry unless such an order lowers it. All this is at 0 K, for perfectly ordered crystals, without zero-point energy, spin–orbit coupling, a Hubbard U or long-range dispersion forces. Here r²SCAN relaxes each crystal first and searches its magnetic orders. r²SCANh then relaxes it again on a coarser k-mesh, and its energy is corrected to the usual mesh by the change that r²SCAN shows between the two. That leaves an error of about 2 meV per atom in an insulator, and up to 20 in a metal. Where both functionals give a crystal no moments and a gap of over 0.15 eV, and r²SCAN shows that the coarser mesh displaces its structure, that is corrected in the same way.", "caveats": ["In a magnetic alloy or element, r²SCANh has several states of the d orbitals, and one of lower symmetry may lie below this one. In our tests in HSE06 one did in four of eight such metals, by 0.04 to 0.21 eV per atom. Opposed spins can themselves lower the symmetry and reach such a state, so the difference between the two orders may be off by as much.", "It is sometimes given in P6₃mc, a subgroup of this structure's P6₃/mmc."]}, "notes": ["In a magnetic alloy or element, r²SCANh has several states of the d orbitals, and one of lower symmetry may lie below this one. In our tests in HSE06 one did in four of eight such metals, by 0.04 to 0.21 eV per atom. Opposed spins can themselves lower the symmetry and reach such a state, so the difference between the two orders may be off by as much.", "r²SCANh began from r²SCAN's result, and ran on a coarser k-mesh. Its energy is corrected to the usual mesh by the change that r²SCAN shows between the two, which in a metal leaves it uncertain by 5 to 20 meV per atom."], "structure": {"cell": {"a": 3.785, "c": 5.921}, "sites": [["Mn", "2a", 0, 0, 0], ["As", "2c", "1/3", "2/3", 0.25]], "relaxed_in": "r²SCANh", "starting_structure": "a measured one from the Crystallography Open Database", "before_relaxation": {"space_group": "P6_3/mmc", "cell": {"a": 3.71, "c": 5.691}, "sites": [["Mn", "2a", 0, 0, 0], ["As", "2c", "1/3", "2/3", 0.25]]}}, "values": {"volume_Å3_per_atom": 18.36, "density_g_per_cm3": 5.87, "formation_energy_eV_per_atom": -0.455, "band_gap_eV": 0.0, "magnetic_order": "ferromagnetic", "net_spin_moment_μB_per_formula_unit": 3.99, "largest_atomic_spin_moment_μB": 4.12}, "measured": ["Measured at an unlisted temperature: a = 3.710 Å and c = 5.691 Å (Wyckoff, Crystal Structures, volume 1, 1963; COD 9008898). That cell is probably in the old kX units, and so may be 0.2% too short. The relaxed volume is 8.3% larger."], "notes_on_the_results": {"notes": ["Relaxed MnAs: space group P6_3/mmc, 4 atoms in the primitive cell, 18.36 Å³ per atom, 5.87 g/cm³", "Neighbours: Mn has 6 As at 2.64 Å and 2 Mn at 2.96 Å [MnAs₆ octahedron]. As has 6 Mn at 2.64 Å.", "Formation energy: −0.455 eV per atom, from antiferromagnetic δ-Mn (space group Im-3m, not its usual form) and grey As (space group R-3m).", "Magnetism: ferromagnetic, with a net moment of 3.99 μB per formula unit (μ₀M = 1.267 T). The moments within atomic spheres, whose radii are about 0.4 of each atom's shortest bond and so grow with it, are Mn 4.12, As −0.23 μB. r²SCAN searched the magnetic orders from nine collinear starts, and its best with opposed spins was then relaxed in r²SCANh too. In r²SCANh that lies 115 meV per Mn above parallel spins, give or take 40 on these k-meshes. In r²SCAN itself, the best order with opposed spins lies 74 meV per Mn above parallel spins.", "r²SCAN had relaxed the crystal to 17.36 Å³ per atom.", "Band gap (r²SCANh): none, so it is a metal. The run keeps the crystal's symmetry, so it would miss a gap that needs orbitals or charges to order."]}, "run_times": {"this_calculation": ["The learned potential PET-OMat, first guess at the structure, which DFT may not use (4 atoms): 8 s on 4 vCPUs (Intel Xeon).", "r²SCAN single point, 12 runs (spin-polarised): from 5 s (4 atoms, 196 k-points) to 21 s (8 atoms, 845 k-points) on 4 vCPUs (AMD EPYC), summing to 2.1 min.", "r²SCAN single point, 5 runs (spin-polarised): from 7 s (8 atoms, 616 k-points) to 14 s (16 atoms, 216 k-points, light settings) on 16 vCPUs, summing to 54 s.", "r²SCAN relaxation (4 atoms, 700 k-points, spin-polarised, 6 steps): 12 s on 4 vCPUs (AMD EPYC).", "r²SCAN relaxation, 5 runs (spin-polarised): from 6 s (8 atoms, 280 k-points, 5 steps) to 14 s (8 atoms, 616 k-points, 6 steps) on 16 vCPUs (AMD EPYC), summing to 53 s.", "r²SCANh single point, 4 runs (spin-polarised): from 70 s (4 atoms, 600 k-points) to 12 min (8 atoms, 300 k-points) on 16 vCPUs, summing to 23 min.", "r²SCANh relaxation, 2 runs (spin-polarised, 4 steps): 4.1 min (4 atoms, 600 k-points) and 24 min (8 atoms, 300 k-points) on 16 vCPUs (AMD EPYC).", "Together these used 14 vCPU-hours."]}}